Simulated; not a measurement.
{"material": "amorphous Ge₅₈Si₄₂ oxide", "family": "optical oxide films and glasses", "design": {"base": "Si", "second": "Ge", "second_percent": 58, "third": null, "third_percent": 0, "fourth": null, "fourth_percent": 0}, "nominal_atomic_percent": {"Ge": 19.33, "O": 66.67, "Si": 14.0}, "method": "One cell of this glass, which learned potentials quenched from the melt and DFT then relaxed. One cell's values scatter about the glass's. Springs kept the hot anions from pairing. So fast a quench leaves more disorder than a real glass has, and the composition may really crystallise or unmix. VASP then calculated the cells in r²SCAN+rVV10 at one k-point, without spin. A cell counts as relaxed if no force is over 0.15 eV/Å. A learned potential proposes how the ions follow a strain or a field, and directions in which it slides are pinned. That can leave one cell's modulus a fifth too high. The moduli are Voigt's averages, an upper bound. Neighbours are counted within 1.32 times the cation's usual distance to its three nearest anions, and their means are over the cations. The mean bond length averages each kind of bond's median. The formation energy is from the elements' crystals and molecules, whose runs had their own cutoff and k-meshes, with no correction. The electrons' responses are plain r²SCAN's. The spectrum is of independent electrons on a finer mesh, with the empty bands raised by HSE06's shift. Tauc's line is fitted where α is 30,000 to 200,000 per cm, and no gap is given where it ends well below the cells' lowest transitions. The index is at 633 nm, from ε∞ in a finite field, with that spectrum's dispersion.", "check_against_measurements": {"summary": "Against measurements on dense films and bulk glasses of oxides and oxynitrides, this method's mean error, and its root-mean-square error in a change, were: density 1% low and 5% (45 cases); Young's modulus 18% low and 21% (29 cases); index 1% high and 3% (34 cases); dielectric constant κ 3% low and 37% (76 cases); Tauc gap 13% low and 23% (31 cases, and 1 with no value). Over amorphous materials of all sorts, they were 1% high and 2% for 50 bond lengths, and 1% high and 13% for 53 coordination numbers. No formation energy or thermal conductivity was compared.", "properties": {"density": {"bar": "met", "least_change_taken_as_resolved": "12%"}, "Young's modulus": {"bar": "missed, with an error in a change of 21% (23% among films), against a bar of 11% and 64% for predicting no change", "least_change_taken_as_resolved": "26%"}, "refractive index": {"bar": "missed, with an error in a change of 4.1% among films, against a bar of 3.5% and 19% for predicting no change", "least_change_taken_as_resolved": "7%"}, "dielectric constant κ": {"bar": "missed, with an error in a change of 37% (45% among films), against a bar of 15% and 90% for predicting no change", "least_change_taken_as_resolved": "57%"}, "Tauc gap": {"bar": "missed, with an error in a change of 23%, against a bar of 9% and 39% for predicting no change", "least_change_taken_as_resolved": "26%"}, "mean bond length": {"bar": "missed, with an error in a change of 2.7% among films, against a bar of 2% and 22% for predicting no change", "least_change_taken_as_resolved": "4%"}, "mean coordination number": {"bar": "missed, with an error in a change of 13% (15% among films), against a bar of 10% and 69% for predicting no change", "least_change_taken_as_resolved": "17%"}}}, "atoms_in_the_cell": {"Ge": 19, "O": 66, "Si": 14}, "density_g_per_cm3": 3.013, "youngs_modulus_gpa": 54.836, "mean_coordination": 4.061, "mean_bond_length_angstrom": 1.698, "formation_energy_ev_per_atom": -2.217, "static_dielectric_constant": 4.702, "refractive_index": 1.548, "tauc_gap_ev": 5.09, "bulk_modulus_gpa": 33.694, "shear_modulus_gpa": 22.313, "electronic_dielectric_constant": 2.356, "hse06_gap_between_levels_at_gamma_ev": 3.68, "failures": [], "structure_from_the_learned_potential": {"cubic_cell_side_angstrom": 11.649, "positions_angstrom": {"Ge": [[3.435, 6.22, 8.29], [1.881, 8.494, 0.406], [0.094, 2.999, 2.876], [2.575, 3.886, 10.088], [0.884, 8.506, 3.211], [4.982, 3.528, 0.449], [2.978, 2.278, 4.152], [4.363, 8.59, 10.047], [8.58, 9.073, 3.591], [11.335, 10.283, 0.764], [7.781, 4.169, 4.521], [7.638, 1.522, 0.486], [5.167, 5.144, 3.193], [10.1, 2.897, 11.575], [6.628, 10.946, 5.045], [7.668, 4.968, 11.281], [5.628, 10.936, 11.579], [5.12, 0.159, 3.129], [10.241, 8.763, 6.257]], "O": [[1.527, 5.096, 10.792], [8.448, 5.312, 9.789], [8.435, 2.625, 4.92], [3.406, 3.701, 5.061], [1.364, 10.183, 0.201], [6.808, 0.407, 3.645], [10.571, 5.26, 5.261], [0.698, 7.593, 11.13], [11.322, 0.959, 9.619], [6.021, 2.146, 0.761], [6.268, 6.291, 2.492], [7.256, 11.577, 11.524], [11.229, 2.72, 1.182], [1.734, 2.47, 2.937], [9.46, 0.265, 4.066], [8.45, 4.844, 3.036], [9.31, 1.364, 11.056], [9.408, 9.964, 7.18], [4.874, 10.89, 4.67], [4.384, 4.27, 1.893], [3.773, 0.41, 7.79], [10.789, 0.023, 1.71], [2.388, 10.357, 6.35], [10.319, 10.515, 10.927], [8.378, 3.396, 0.266], [10.532, 3.726, 10.141], [4.768, 0.233, 10.371], [3.381, 7.966, 11.323], [11.488, 7.151, 3.684], [1.468, 5.392, 4.996], [9.757, 0.979, 6.467], [2.664, 1.093, 5.349], [1.213, 0.832, 7.485], [2.154, 8.07, 2.051], [11.263, 8.926, 1.834], [6.073, 4.022, 4.209], [3.705, 4.641, 9.0], [2.217, 0.386, 9.881], [8.615, 10.242, 2.282], [9.585, 7.231, 6.788], [3.541, 5.957, 6.591], [0.777, 10.078, 4.128], [7.341, 11.506, 6.556], [8.561, 7.496, 2.935], [4.975, 10.976, 1.571], [1.505, 2.821, 9.23], [7.213, 9.341, 4.656], [0.277, 8.919, 6.568], [4.686, 7.313, 8.89], [11.614, 4.71, 2.923], [1.857, 6.806, 8.786], [9.969, 9.157, 4.593], [8.925, 0.12, 8.828], [8.039, 5.273, 5.85], [10.983, 2.321, 4.305], [2.069, 8.121, 4.717], [9.842, 4.738, 7.707], [11.04, 6.173, 9.519], [8.577, 1.361, 1.925], [3.568, 3.015, 11.233], [3.942, 6.009, 4.027], [5.736, 9.312, 10.899], [3.552, 9.85, 9.171], [4.221, 1.641, 3.091], [8.232, 6.144, 0.748], [5.976, 4.665, 11.158]], "Si": [[0.089, 5.684, 4.222], [1.149, 1.254, 9.041], [8.862, 11.468, 7.212], [9.973, 5.009, 9.281], [0.901, 6.423, 10.055], [9.981, 0.177, 10.05], [2.54, 0.264, 6.703], [3.618, 11.46, 9.308], [1.441, 9.382, 5.484], [7.877, 6.206, 2.339], [9.354, 0.029, 2.478], [9.682, 1.596, 4.956], [9.524, 5.666, 6.402], [3.053, 5.308, 5.194]]}}, "structure_relaxed_by_dft": {"cubic_cell_side_angstrom": 11.596, "positions_angstrom": {"Ge": [[3.432, 6.181, 8.248], [1.897, 8.455, 0.409], [0.091, 2.968, 2.844], [2.528, 3.865, 10.045], [0.89, 8.465, 3.215], [4.918, 3.49, 0.463], [2.986, 2.273, 4.092], [4.368, 8.541, 10.001], [8.583, 9.021, 3.564], [11.296, 10.246, 0.786], [7.722, 4.145, 4.487], [7.605, 1.537, 0.522], [5.113, 5.141, 3.167], [10.044, 2.895, 11.509], [6.598, 10.869, 5.016], [7.596, 4.955, 11.205], [5.627, 10.863, 11.534], [5.081, 0.119, 3.099], [10.225, 8.74, 6.237]], "O": [[1.5, 5.094, 10.75], [8.37, 5.298, 9.705], [8.363, 2.608, 4.937], [3.393, 3.729, 4.946], [1.389, 10.158, 0.236], [6.775, 0.378, 3.605], [10.47, 5.193, 5.182], [0.693, 7.599, 11.059], [11.242, 0.931, 9.55], [5.97, 2.122, 0.8], [6.238, 6.257, 2.442], [7.248, 11.517, 11.53], [11.208, 2.72, 1.138], [1.709, 2.372, 2.903], [9.411, 0.25, 4.088], [8.401, 4.782, 2.984], [9.261, 1.355, 11.021], [9.375, 9.921, 7.168], [4.838, 10.797, 4.646], [4.302, 4.253, 1.892], [3.79, 0.429, 7.785], [10.775, 0.051, 1.738], [2.452, 10.315, 6.325], [10.261, 10.456, 10.91], [8.316, 3.389, 0.258], [10.458, 3.712, 10.063], [4.771, 0.243, 10.345], [3.395, 7.902, 11.283], [11.429, 7.122, 3.687], [1.428, 5.369, 5.027], [9.706, 0.988, 6.481], [2.736, 1.125, 5.342], [1.225, 0.817, 7.436], [2.157, 8.012, 2.058], [11.199, 8.889, 1.859], [6.012, 4.009, 4.182], [3.685, 4.602, 8.966], [2.203, 0.417, 9.852], [8.603, 10.197, 2.259], [9.578, 7.197, 6.741], [3.559, 5.915, 6.552], [0.843, 10.053, 4.11], [7.293, 11.448, 6.53], [8.548, 7.432, 2.937], [4.921, 10.858, 1.558], [1.444, 2.827, 9.17], [7.216, 9.274, 4.639], [0.31, 8.931, 6.566], [4.69, 7.277, 8.83], [0.021, 4.687, 2.884], [1.849, 6.778, 8.729], [9.973, 9.136, 4.569], [8.825, 0.101, 8.822], [7.962, 5.289, 5.792], [10.907, 2.329, 4.284], [2.075, 8.055, 4.732], [9.778, 4.703, 7.636], [10.967, 6.161, 9.451], [8.565, 1.39, 1.956], [3.503, 2.972, 11.191], [3.897, 6.052, 3.978], [5.761, 9.25, 10.828], [3.507, 9.811, 9.18], [4.221, 1.625, 3.031], [8.205, 6.128, 0.713], [5.9, 4.643, 11.11]], "Si": [[0.075, 5.644, 4.197], [1.122, 1.249, 8.99], [8.801, 11.417, 7.205], [9.9, 4.995, 9.207], [0.879, 6.414, 9.996], [9.908, 0.159, 10.019], [2.578, 0.277, 6.678], [3.605, 11.424, 9.299], [1.485, 9.348, 5.474], [7.85, 6.164, 2.304], [9.328, 0.043, 2.491], [9.624, 1.594, 4.964], [9.457, 5.639, 6.341], [3.023, 5.329, 5.147]]}}, "run_times": ["melt and quench on the learned potential PET-MAD-S 1.6 (with VASP's single points, to correct its pressure), 6 runs (99 to 102 atoms): 6,990 to 15,015 s each on 4 vCPUs (AMD EPYC).", "r²SCAN+rVV10 relaxation in VASP, 6 runs (99 to 102 atoms): 698 to 1,632 s each on 16 vCPUs (AMD EPYC, Intel Xeon).", "r²SCAN response to a field in VASP, 4 runs (99 to 102 atoms): 1,025 to 2,752 s each on 16 vCPUs (AMD EPYC, Intel Xeon).", "r²SCAN response to a field in VASP (again, by damped steps, as the Born charges had missed their sum rule), 2 runs (99 atoms): 3,460 to 3,635 s each on 16 vCPUs (AMD EPYC).", "r²SCAN+rVV10 force constants in VASP, 4 runs (99 to 102 atoms): 1,392 to 1,603 s each on 16 vCPUs (AMD EPYC, Intel Xeon).", "r²SCAN+rVV10 elastic constants in VASP, 6 runs (99 to 102 atoms): 1,878 to 2,564 s each on 16 vCPUs (AMD EPYC, Intel Xeon).", "HSE06 levels in VASP, 4 runs (99 to 102 atoms): 258 to 309 s each on 16 vCPUs (AMD EPYC, Intel Xeon).", "r²SCAN optical spectrum in VASP, 4 runs (99 to 102 atoms): 527 to 1,019 s each on 16 vCPUs (Intel Xeon)."]}